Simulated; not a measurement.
{"material": "amorphous La₆₀Hf₄₀ oxide", "nominal_atomic_percent": {"Hf": 14.81, "La": 22.22, "O": 62.96}, "how_its_cells_were_made": "The learned potential PET-MAD-S 1.6 cooled 6 melts of about 99 atoms (starting temperature 4400 to 4500 K) at 97 to 300 K/ps, with its pressure corrected to DFT's, to 45% of their starting temperature, and then to 300 K in a few ps. VASP, in r²SCAN+rVV10 without spin, then relaxed each glass's atoms and volume at 0 K. Springs kept the hot anions from pairing. So fast a quench leaves more disorder than a real glass has, and the composition may really crystallise or unmix.", "cell": "Number 3 of 6. One cell's values scatter about the glass's.", "atoms_in_the_cell": {"Hf": 14, "La": 22, "O": 61}, "structure": {"method": "A learned potential's quench, last relaxed in r²SCAN+rVV10 by our DFT code.", "cubic_cell_side_angstrom": 11.43, "positions_angstrom": {"Hf": [[11.33, 8.5, 0.73], [0.91, 5.32, 0.53], [2.31, 11.3, 5.31], [10.64, 0.03, 10.94], [0.27, 5.46, 3.61], [5.25, 1.7, 1.2], [11.13, 0.47, 2.69], [4.51, 0.77, 8.21], [7.74, 8.9, 4.99], [2.85, 10.65, 2.43], [2.43, 6.44, 6.45], [7.64, 1.33, 10.47], [8.64, 6.78, 2.71], [8.33, 6.14, 7.14]], "La": [[11.03, 7.05, 8.54], [5.14, 5.0, 1.39], [1.54, 3.26, 7.21], [4.7, 9.92, 10.99], [7.82, 9.81, 8.61], [10.02, 0.35, 6.6], [9.69, 3.34, 5.0], [2.98, 7.48, 2.96], [2.87, 3.17, 3.9], [5.17, 3.97, 9.31], [1.61, 10.17, 8.68], [4.75, 8.79, 7.14], [7.91, 9.85, 1.29], [3.05, 6.57, 9.87], [8.96, 3.51, 1.4], [2.24, 1.84, 10.86], [11.29, 8.8, 5.21], [7.7, 6.55, 10.61], [6.15, 0.52, 4.69], [5.5, 5.71, 5.42], [7.45, 2.72, 7.41], [10.36, 3.35, 9.54]], "O": [[8.65, 10.87, 10.66], [5.87, 1.71, 9.45], [3.97, 11.29, 4.05], [6.78, 8.66, 10.91], [7.92, 4.69, 5.7], [3.39, 8.7, 9.46], [1.38, 5.51, 7.96], [5.38, 5.83, 10.64], [1.3, 4.35, 2.33], [3.23, 0.05, 9.72], [2.39, 1.82, 5.69], [6.93, 2.68, 0.66], [4.21, 3.11, 0.21], [4.17, 9.21, 1.9], [3.46, 10.84, 6.96], [6.9, 7.49, 6.41], [10.06, 2.1, 2.93], [9.73, 5.18, 3.3], [9.54, 1.78, 11.26], [6.39, 0.15, 0.44], [4.24, 5.37, 3.4], [7.37, 10.28, 3.54], [8.0, 3.25, 9.73], [0.56, 0.85, 0.77], [6.41, 10.06, 6.06], [0.76, 10.79, 6.58], [1.96, 9.6, 4.12], [8.26, 1.56, 5.51], [9.24, 7.78, 0.98], [3.9, 7.47, 5.3], [0.28, 0.86, 9.43], [1.6, 0.78, 3.32], [3.63, 0.45, 1.02], [8.59, 7.62, 8.74], [11.23, 9.54, 10.31], [9.44, 8.26, 3.82], [5.13, 2.41, 3.02], [9.13, 9.59, 6.42], [3.36, 2.5, 8.61], [10.53, 2.68, 7.14], [5.61, 10.48, 8.76], [1.31, 6.77, 4.68], [2.93, 6.09, 0.79], [4.05, 6.47, 7.72], [0.67, 7.05, 10.81], [1.38, 8.1, 7.25], [10.05, 6.8, 6.35], [10.67, 11.04, 4.38], [6.63, 5.04, 7.91], [5.49, 1.71, 6.69], [9.53, 5.24, 8.56], [1.35, 4.05, 10.48], [7.53, 5.56, 1.44], [0.55, 4.01, 4.93], [1.48, 9.4, 1.45], [10.38, 4.78, 0.17], [7.02, 7.28, 3.72], [10.3, 10.39, 1.4], [8.41, 0.78, 8.49], [0.33, 6.87, 2.04], [3.14, 4.59, 5.85]]}}, "density": {"method": "The volume that VASP's r²SCAN+rVV10 gave after the learned potential's quench.", "known_error": "It was 4% from the measured density (root mean square) in 45 oxide glasses and dense films.", "g_per_cm3": 7.26}, "thermal_conductivity": {"method": "Calculated by the harmonic theory of Allen and Feldman, in r²SCAN+rVV10 without spin, by our plane-wave PAW DFT code. That relaxed the cell's atoms again at its volume, to 0.003 eV/Å, and found its force constants by perturbation theory, at 500 eV and Γ. They were interpolated to 4×4×4 wavevectors, with the long-ranged forces of the Born charges. A mode's diffusivity sums its couplings to the others by the heat flux, and we gave that sum's delta function a Gaussian's standard deviation of 0.91 meV, which is four spacings of the lower half of the modes. The modes have Bose–Einstein statistics, and the structure is frozen at every temperature. Anharmonicity, the long free paths of sound waves, any electrons' heat and a film's interfaces are left out.", "known_error": "It usually reads low, and it failed its check on films. For about 55 bulk oxide glasses at room temperature, it gave a median 0.8 of the measured value, and 0.65 to 1.1 for eight in ten. About a quarter of those were measured as diffusivities, which we multiplied by our own heat capacities. For 19 oxide and nitride films the median was 0.8 too, but that range was 0.5 to 1.6, and it predicted the changes between one laboratory's films no better than assuming none. In–Zn and In–Ga–Zn oxides read 0.45 to 0.75, and no oxide of Hf or Zr could be checked. Other temperatures are nearly unchecked, and the cold values can be much lower still, as Si₃N₄'s was at 100 K.", "cautions": ["Some of these results are doubtful; see the notes after them."], "at_300_k_w_per_m_k": 0.714, "along_x_y_and_z_at_300_k_w_per_m_k": [0.708, 0.715, 0.718], "by_temperature_w_per_m_k": {"100 K": 0.397, "150 K": 0.525, "200 K": 0.614, "250 K": 0.673, "300 K": 0.714, "400 K": 0.761, "500 K": 0.787, "600 K": 0.802}, "notes_on_the_results": {"cautions": ["In this cell, some interpolated modes away from Γ are imaginary, and are left out."]}}, "dielectric_response": {"method": "Perturbation theory in r²SCAN+rVV10 by our DFT code, on a shifted 2×2×2 mesh, with the ions' part from the harmonic modes at Γ. One soft mode can dominate that part in a cell.", "known_error": "These weren't themselves checked against measurements. In 356 oxide cells both constants were a median 2% above those of a method in VASP, whose static constant erred by about 25% against measured oxides. That one was 1.6 to 1.8 times too high for five of nine films with much La or Zr, and only 0.4 to 0.6 of the four highest measured constants, those of Nb₂O₅, SrTa₂O₆, LaLuO₃ and a bismuth borate.", "electronic_dielectric_constant": 4.22, "static_dielectric_constant": 25.0, "mean_born_charges_e": {"Hf": 4.74, "La": 4.14, "O": -2.58}}, "notes_on_the_results": {"remarks": ["2 of the 6 melts showed Bragg peaks at first, and ended amorphous only when cooled again, faster."]}, "run_times": ["r²SCAN+rVV10 relaxation, perturbation theory with a field and Allen–Feldman sums in our DFT code (97 atoms): 915 s on 16 vCPUs (AMD EPYC)."]}